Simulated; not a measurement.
{"formula": "FeRh14Zn", "space_group": "Amm2", "property": "magnetic ground state among collinear orders", "method": {"name": "r²SCAN", "program": "dft", "known_error": "On metals of V to Ni other than oxides and halides in our tests, it told rightly whether a magnet has a net moment or is an antiferromagnet in 82 of 96, made strong magnets' net moments 14% too large on average, and gave moments to 13 of 22 that have no magnetic order. Its competing phases and elements may have used any of our builds. Put on one zero, their energies agreed within 0.13 meV per atom in nine of ten, but about one magnetic run in fifty ended in another state."}, "notes": ["The moments are spins alone, and a site's is that within a sphere whose radius is about 0.4 of its atom's shortest bond.", "A label such as Rh2 counts that element's sites, in the structure's order.", "r²SCAN puts the magnetic metals Cr, Fe and Co too low in energy beside many of their compounds, so one that has been made can seem unstable, most of all where that element is among its competing phases.", "Plain r²SCAN's moments in the antiferromagnetic metals that we tested were about right where the measured ones are large, but 1 to 2 μB too high where those are about 2 μB or less. Plain r²SCAN also gives moments, small or large, to many metals that have no magnetic order."], "caution": "Some of these results are doubtful; see the notes after them.", "values": {"magnetic_order": "antiferromagnetic", "kind_of_order_is_decided_in_this_method": true, "net_moment_μB_per_formula_unit": 0.0, "site_moments_μB": {"Fe": [3.37, -3.37], "Rh2": [0.12, -0.12], "Rh3": [0.06, -0.06], "Rh4": [0.04, -0.04], "Rh6": [0.05, -0.05], "Rh7": [0.1, -0.1]}, "list_of_orders": [{"order": "the ground state's order (spins opposed in all of the Fe–Fe pairs at 5.37 Å, none at 5.39 Å and none at 8.74 Å)", "energy_meV_per_magnetic_atom": -77}, {"order": "spins opposed in all of the Fe–Fe pairs at 5.37 Å, none at 5.39 Å and all at 8.74 Å", "energy_meV_per_magnetic_atom": -74}, {"order": "spins opposed in half of the Fe–Fe pairs at 5.37 Å, all at 5.39 Å and all at 8.74 Å", "energy_meV_per_magnetic_atom": -51}, {"order": "spins opposed in half of the Fe–Fe pairs at 5.37 Å, all at 5.39 Å and none at 8.74 Å", "energy_meV_per_magnetic_atom": -43}, {"order": "parallel spins", "energy_meV_per_magnetic_atom": 0}]}, "structure": {"cell": {"a": 8.742, "b": 5.389, "c": 9.272}, "sites": [["Fe", "2a", 0, 0, 0], ["Rh", "2b", 0.5, 0, 0.1651], ["Rh", "2b", 0.5, 0, 0.6646], ["Rh", "4c", 0.2467, 0, 0.8328], ["Rh", "4c", 0.2484, 0, 0.3317], ["Rh", "4d", 0, 0.2489, 0.7493], ["Rh", "4e", 0.5, 0.2495, 0.9153], ["Rh", "8f", 0.2471, 0.2487, 0.0817], ["Zn", "2a", 0, 0, 0.4993]], "relaxed_in": "r²SCAN", "starting_structure": "a calculated one from the Alexandria database"}, "ground_state": {"method": "r²SCAN", "program": "dft", "energy_above_hull_meV_per_atom": 58}, "notes_on_the_results": {"notes": ["By their coarse meshes of k-points, the list's energies can be several meV off.", "Spins are opposed in all of the Fe–Fe pairs at 5.36 Å and in none at 5.39 Å. The spins form alternating (001) layers, 4.6 Å apart.", "This is the lowest state found from eight collinear starts. The list's distances and energies, per Fe, are from rougher runs with fewer k-points, on the structure relaxed from parallel spins. With the two compared states relaxed and with the full k-points, this state lies 78 meV per Fe below parallel spins. The list leaves out further states, from +19.1 up."]}}